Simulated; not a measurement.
{"formula": "EuInN", "space_group": "P4/nmm", "property": "orbital make-up of the electronic states", "method": {"name": "r²SCAN, with Löwdin's projections of the states", "program": "our DFT code", "known_error": "In our tests on 61 crystals, our DFT code and VASP agreed within 0.05 eV on a centre and 1 point on a share nine times in ten, but another choice of orbitals often changes a share by 10 to 60% of itself, and typically moves a centre by 0.1 eV, or by 0.3 for an early metal's d and 0.7 for a metal's p."}, "notes": ["Our DFT code projects the states on free atoms' orbitals, made orthogonal by Löwdin's method, and our own script averages over energy, so counts and shares are approximate.", "A shell's centre is the mean energy of the middle 80% of its filled states, over all its element's atoms, and its marks are the means around their 10% and 90% points. Its count includes its share of the bonds, so a formally empty shell has one too.", "What a shell has below the lowest energy that is counted, as in the 2s bands of N, O and F, is left out, so its count can be short.", "Energies are from the Fermi level, and states are counted down to −12 eV, or −17 for In 5s. A shell may have gaps between its marks, so its centre is a mean and needn't be a level. Weight in a distant band can pull a mark far out, and the centre too.", "Densities of states are of both spins, and are converged to about 5%, except beside narrow peaks and in dips. Those at the Fermi level are averaged over about 0.1 eV, so beside a steep edge they take in its tail.", "The rest of the states lies in shells that aren't named, such as most elements' outer s, or in no orbital, as between the atoms. Most metals' empty p shells aren't projected on, so their neighbours' counts and shares take in part of that weight.", "The d shell of Eu is wide enough to take in part of the neighbours' states, so its weight in the filled states and at the Fermi level can be too high.", "These states are calculated without spin–orbit coupling, which would split Eu 4f and In 5p.", "The remaining notes are on the crystal's structure and ground state.", "r²SCAN puts Eu's filled 4f levels too high, which narrows the gap of a compound of divalent Eu or closes it, and its volume can be 5% too small. It also binds trivalent Eu too weakly, by about 0.6 eV for each Eu atom beyond its usual error, in our test against measurement.", "r²SCAN can choose the wrong magnetic order in a metal."], "structure": {"origin_choice": 2, "cell": {"a": 3.798, "c": 7.992}, "sites": [["Eu", "2c", 0.25, 0.25, 0.1468], ["In", "2c", 0.25, 0.25, 0.5812], ["N", "2c", 0.25, 0.25, 0.849]], "relaxed_in": "r²SCAN", "starting_structure": "a calculated one, made by putting other elements into a structure from the Materials Project or the Crystallography Open Database and relaxing it with the learned potential PET-OMat"}, "values": {"filled_shells": {"Eu 5d": {"electrons_per_atom": 1.3, "centre_eV": -2.88, "lower_mark_eV": -5.7, "upper_mark_eV": -0.9}, "Eu 4f": {"electrons_per_atom": 6.7, "centre_eV": -0.34, "lower_mark_eV": -0.6, "upper_mark_eV": -0.1}, "In 5s": {"electrons_per_atom": 1.0, "centre_eV": -5.76, "lower_mark_eV": -10.1, "upper_mark_eV": -1.5}, "In 5p": {"electrons_per_atom": 1.6, "centre_eV": -3.44, "lower_mark_eV": -7.3, "upper_mark_eV": -0.8}, "N 2p": {"electrons_per_atom": 4.0, "centre_eV": -2.79, "lower_mark_eV": -4.3, "upper_mark_eV": -1.9}}, "states_at_the_fermi_level_per_eV_per_atom": 0.78, "mean_states_per_eV_per_atom_in_ranges_from_the_fermi_level": {"−1.5 to 0 eV": 1.61, "−0.3 to 0 eV": 3.09, "0 to 0.3 eV": 0.4, "0 to 1.5 eV": 0.31}, "shares_at_the_fermi_level_percent": {"Eu 4f": 80, "In 5p": 7, "Eu 5d": 5, "N 2p": 5, "In 5s": 2, "the rest": 1}, "states_at_the_fermi_level_per_eV_per_atom_of_its_element": {"Eu 5d": 0.13, "Eu 4f": 1.86, "In 5s": 0.045, "In 5p": 0.15, "N 2p": 0.12}}, "ground_state": {"method": "r²SCAN", "program": "our DFT code", "energy_above_hull_meV_per_atom": 0, "magnetic_order": "ferromagnetic"}, "notes_on_the_results": {"notes": ["Within 1.5 eV of the Fermi level the density of states, per eV and atom and averaged over about 0.1 eV, is highest (5.39) at −0.40 eV. It stays above half of that from −0.53 to −0.12 eV. Within 1.5 eV of the Fermi level it is lowest (0.17) at −1.05 eV."]}, "run_times": {"this_property": ["Our DFT code, r²SCAN single point with density of states (6 atoms, 405 k-points, 2,601-point k-mesh for the density of states, spin-polarised): 37 s on 16 vCPUs (Intel Xeon)."]}}